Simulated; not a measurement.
{"formula": "La3Cu2AmO8", "space_group": "P4mm", "property": "band gap", "method": {"name": "HSE06, without phonons or spin–orbit coupling", "program": "dft", "known_error": "In our tests HSE06 left no gap in two magnets that are measured to have one of about 1 eV or more."}, "notes": ["The calculation keeps the crystal's symmetry, so it could miss a gap that needs orbitals or charges to order, or atoms to pair.", "The remaining notes are on the crystal's structure and ground state.", "Rough estimates, from structures that learned potentials relaxed, put some other structures of this formula higher, and DFT didn't calculate them.", "Nearly all the compounds of Am from which the hull is built are copies of like elements' compounds, so a missing competing phase is likelier than usual.", "r²SCAN binds monovalent Cu in oxides too weakly against divalent Cu and the metal, by about 0.1 eV for each Cu atom in our test against measurement. So it makes Cu₂O unstable against CuO and Cu, though the real one is stable.", "A partly filled 5f shell has several states in r²SCAN, and a calculation can end in one that is up to 0.1 eV per atom above the lowest, with another gap and another ranking of the magnetic orders. In our tests against measurement, r²SCAN bound trivalent americium too weakly, by about 0.8 eV for each Am atom, and tetravalent by 0.4. So it can make americium divalent where it really isn't.", "The ground state's moments on americium are the spins alone, without the orbital moments that spin–orbit coupling brings. In trivalent americium, the usual kind, the orbital moment cancels the spin, so americium may really have no moment.", "r²SCAN puts the filled 5f levels of americium too high and the empty ones too low, which can close a gap, and then makes its magnetic order unreliable.", "Without a U, r²SCAN can turn an insulating oxide or halide with moments into a metal.", "r²SCAN can give a metal moments that are too large, or that the real one lacks, and can choose the wrong order."], "caution": "The crystal's structure or ground state is in some doubt; see the notes after the results.", "values": {"band_gap_eV": 0.0}, "structure": {"cell": {"a": 3.972, "c": 12.38}, "sites": [["La", "1a", 0, 0, 0], ["La", "1a", 0, 0, 0.2959], ["La", "1b", 0.5, 0.5, 0.5037], ["Cu", "1a", 0, 0, 0.6603], ["Cu", "1b", 0.5, 0.5, 0.146], ["Am", "1b", 0.5, 0.5, 0.7931], ["O", "2c", 0.5, 0, 0.1452], ["O", "2c", 0.5, 0, 0.4013], ["O", "2c", 0.5, 0, 0.6606], ["O", "2c", 0.5, 0, 0.8912]], "relaxed_in": "r²SCAN", "starting_structure": "a guess, made by putting other elements into another crystal's structure, with its cell estimated from like compounds, by learned potentials and a fit to DFT's volumes"}, "ground_state": {"method": "r²SCAN", "program": "dft", "energy_above_hull_meV_per_atom": 12, "band_gap_eV": 0.0, "band_gap_with_spin_orbit_eV": 0.0, "magnetic_order": "ferromagnetic", "kind_of_order_is_decided_in_this_method": false}, "notes_on_the_results": {"notes": ["Neither spin has a gap at the Fermi level in HSE06.", "The remaining notes are on the crystal's structure and ground state.", "The magnetic order is undecided, since the lowest states are too close to rank with confidence.", "Spin–orbit coupling takes the ground state's density of states at the Fermi level from 0.30 to 0.22 per eV per atom."]}, "run_times": {"this_property": ["HSE06 single point with band energies (14 atoms, 147 k-points, bands at 9 k-points, spin-polarised): 32 min on 16 vCPUs (Intel Xeon).", "HSE06 single point with band energies, 3 runs (14 atoms, 147 k-points, bands at 9 k-points, spin-polarised): 14 to 19 min each on 32 vCPUs (Intel Xeon), summing to 48 min.", "PBEsol+U single point, 3 runs (14 atoms, 16 k-points, spin-polarised): 25 to 29 s each on 4 vCPUs (Intel Xeon), summing to 81 s.", "PBEsol+U search for the lowest filling of the orbitals (14 atoms, 16 k-points, spin-polarised, light settings): 43 s on 4 vCPUs (Intel Xeon).", "Together these used 34 vCPU-hours."]}}